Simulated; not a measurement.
{"formula": "CaYAuSe3", "space_group": "P2_1/m", "property": "orbital make-up of the electronic states", "method": {"name": "r²SCAN, with Löwdin's projections of the states", "program": "our DFT code", "known_error": "In our tests on 61 crystals, our DFT code and VASP agreed within 0.05 eV on a centre and 1 point on a share nine times in ten, but another choice of orbitals often changes a share by 10 to 60% of itself, and typically moves a centre by 0.1 eV, or by 0.3 for an early metal's d and 0.7 for a metal's p."}, "notes": ["Our DFT code projects the states on free atoms' orbitals, made orthogonal by Löwdin's method, and our own script averages over energy, so counts and shares are approximate.", "A shell's centre is the mean energy of the middle 80% of its filled states, over all its element's atoms, and its marks are the means around their 10% and 90% points. Its count includes its share of the bonds, so a formally empty shell has one too.", "Energies are from the Fermi level, and states are counted down to −12 eV, or −17 for Y 4d and Se 4p. A shell may have gaps between its marks, so its centre is a mean and needn't be a level. Weight in a distant band can pull a mark far out, and the centre too.", "Densities of states are of both spins, and are converged to about 5%, except beside narrow peaks and in dips. Those at the Fermi level are averaged over about 0.1 eV, so beside a steep edge they take in its tail.", "The rest of the states lies in shells that aren't named, such as most elements' outer s, or in no orbital, as between the atoms. Most metals' empty p shells aren't projected on, so their neighbours' counts and shares take in part of that weight.", "The empty d shell of Ca is projected on for the shares, and not for the counts.", "The d shells of Ca and Y are wide enough to take in part of the neighbours' states, so their weight in the filled states and at the Fermi level can be too high.", "These states are calculated without spin–orbit coupling, which would split Au 5d and Se 4p."], "caution": "The crystal's structure or ground state is in some doubt; see the notes after the results.", "values": {"filled_shells": {"Y 4d": {"electrons_per_atom": 1.9, "centre_eV": null, "lower_mark_eV": null, "upper_mark_eV": -1.8}, "Au 5d": {"electrons_per_atom": 9.7, "centre_eV": -4.36, "lower_mark_eV": -5.5, "upper_mark_eV": -2.1}, "Se 4p": {"electrons_per_atom": 4.9, "centre_eV": -2.98, "lower_mark_eV": -5.1, "upper_mark_eV": -1.4}}, "states_at_the_fermi_level_per_eV_per_atom": 0.009, "mean_states_per_eV_per_atom_in_ranges_from_the_fermi_level": {"−1.5 to 0 eV": 0.26, "−0.3 to 0 eV": 0.035, "0 to 0.3 eV": 0.012, "0 to 1.5 eV": 0.11}, "shares_at_the_fermi_level_percent": {"Se 4p": 59, "Au 5d": 21, "Ca 3d": 6, "Y 4d": 3, "the rest": 11}, "states_at_the_fermi_level_per_eV_per_atom_of_its_element": {"Ca 3d": 0.003, "Y 4d": 0.002, "Au 5d": 0.012, "Se 4p": 0.011}}, "structure": {"cell": {"a": 7.843, "b": 4.037, "c": 9.672, "beta": 104.92}, "sites": [["Ca", "2e", 0.2387, 0.25, 0.2826], ["Y", "2e", 0.6873, 0.25, 0.1706], ["Au", "2e", 0.1204, 0.25, 0.5777], ["Se", "2e", 0.0547, 0.25, 0.8313], ["Se", "2e", 0.5824, 0.25, 0.8619], ["Se", "2e", 0.6848, 0.25, 0.471]], "relaxed_in": "r²SCAN", "starting_structure": "a calculated one from the Open Quantum Materials Database"}, "ground_state": {"method": "r²SCAN", "program": "our DFT code", "energy_above_hull_meV_per_atom": 67, "magnetic_order": "none"}, "notes_on_the_results": {"notes": ["Part of Y 4d lies far down, among the s bands, which pull its lower mark down to −11.6 eV, and can pull its centre too, which comes out at −3.88 eV, so neither is given as a value.", "Within 1.5 eV of the Fermi level the density of states, per eV and atom and averaged over about 0.1 eV, is highest (0.75) at the lower end of that range. Within 1.5 eV of the Fermi level it is lowest (0.005) at +0.05 eV.", "The remaining notes are on the crystal's structure and ground state.", "The ground state's bands, in r²SCAN, touch or overlap only slightly, and that functional can close a real gap."]}, "run_times": {"this_property": ["Our DFT code, r²SCAN single point with density of states, 2 runs (12 atoms, 180 k-points, 1,008-point k-mesh for the density of states): 41 to 46 s each on 16 vCPUs (AMD EPYC).", "Of these, the runs added for the analysis of the shells (methods run: r²SCAN) used 12 vCPU-minutes.", "Of these, the runs added for the analysis of the Fermi level (methods run: r²SCAN) used 11 vCPU-minutes.", "A calculation may also rest on runs that weren't added for it."]}}